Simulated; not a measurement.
{"formula": "ZrFeGe3", "space_group": "Pbcm", "property": "Bader charges", "method": {"name": "r²SCAN, with Bader's analysis of the density", "program": "our DFT code", "known_error": "In our tests on over 100 crystals, our DFT code's and VASP's mean charges of an element differed by 0.01 e in the median, and by about 0.3 e at most, in perchlorates, where our DFT code's match a calculation with all the electrons."}, "notes": ["Sites are numbered by element in the order of the structure's list, and are given only where an element's atoms differ by 0.05 e or more.", "A Bader charge is not an oxidation state: in a salt it's usually smaller, and in an alloy it also counts how the atoms share the space.", "Our own script averages the atoms' charges, and gives any maximum of the density on a bond between two like atoms of a non-metal or metalloid to those atoms.", "Electrons between the atoms, as in an electride, count as an atom's unless the density has a maximum there.", "The remaining notes are on the crystal's structure and ground state.", "r²SCAN puts the magnetic metals Cr, Fe and Co too low in energy beside many of their compounds, so one that has been made can seem unstable, most of all where that element is among its competing phases.", "r²SCAN can give a metal moments that are too large, or that the real one lacks, and can choose the wrong order."], "caution": "The crystal's structure or ground state is in some doubt; see the notes after the results.", "values": {"mean_charges_e": {"Zr": 1.51, "Fe": 0.17, "Ge": -0.56}, "charges_of_unlike_sites_e": {"Ge1": -0.59, "Ge2": -0.86, "Ge3": -0.22}, "mean_basin_volumes_Å3": {"Zr": 14.4, "Fe": 11.9, "Ge": 19.0}}, "structure": {"cell": {"a": 11.652, "b": 5.369, "c": 5.327}, "sites": [["Zr", "4d", 0.1879, -0.0009, 0.25], ["Fe", "4c", 0.4044, 0.25, 0], ["Ge", "4c", 0.0008, 0.25, 0], ["Ge", "4d", 0.268, 0.5076, 0.25], ["Ge", "4d", 0.4266, 0.8666, 0.25]], "relaxed_in": "r²SCAN", "starting_structure": "a calculated one from the Alexandria database"}, "ground_state": {"method": "r²SCAN", "program": "our DFT code", "energy_above_hull_meV_per_atom": 69, "magnetic_order": "antiferromagnetic"}, "notes_on_the_results": {"notes": ["The remaining notes are on the crystal's structure and ground state.", "In its magnetic order, a distortion strains the crystal by up to 0.5% and shifts atoms by up to 0.06 Å, which is averaged out in the structure that is given."]}, "run_times": {"this_property": ["Our DFT code, r²SCAN single point with Bader charges (40 atoms, 160 k-points, spin-polarised): 8.9 min on 16 vCPUs (Intel Xeon)."]}}